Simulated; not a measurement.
{"material": "NiAl(110) on Ta₂C(01−11) (anti-CdI₂ structure)", "family": "metal films on conducting carbides and nitrides", "design": {"metal": "NiAl(110)", "substrate": "Ta2C(01-11)"}, "interface": "NiAl(110) on Ta₂C(01−11) (anti-CdI₂ structure)", "metal_structure": "caesium chloride", "model": "A clean film on a clean face, at 0 K. It is strained to a common cell with at least six of its atoms to a layer, and never to a smaller one or a multiple of that, even where the two lattices match, so it usually meets the face at many different sites. The work of adhesion is the work to part them, or twice the metal's surface energy if that is less. The contact angle follows from it by the Young–Dupré equation.", "method": "r²SCAN+rVV10 with PAW at 450 eV, in the DFT code. The learned potential PET-MAD searched for the face's reconstruction and the film's placing, and DFT relaxed the lowest that it found, with the ceramic's lower half held and the film's outer layers rigid. There is no dipole correction. Each material's crystal and surface energy, and an insulator's band edges, were calculated once beforehand, and aren't among this design's timed runs.", "check_against_measurements": {"summary": "The work of adhesion was compared with published wetting, mostly read at second hand (Samsonov 1980, Xiao 1996, Nicholas 1998, Frage 2002, and others). Nearly all is of liquid drops, whose works were divided by 0.78, the median ratio of the liquids' measured tensions to the calculated surface energies. Only six pairs on these crystals were scored, too few for a verdict. Changes between Ag, Cu, Co and Ni on TiN were 0.89 J/m² off, against 1.68 for predicting none. The one change of substrate was 2.7 J/m² off, against a single doubtful angle for Co on ZrN, so the least change is supported only for a change of metal. On TiN and TiC, Ag, Cu, Co and Sn came out 0.5 to 1.2 J/m² too high. Pairs that reacted in the laboratory or were disputed were left out, though some are allowed here, such as Co on TiC. The angle was not scored, and the height is unchecked. Those six are all on the rock salt structure. Two that were found later, Cu on Mo₂C and Ag on Ti₂SnC, were missed by 0.1 and 0.2 J/m². The second was calculated to wet fully, so its value is just twice silver's surface energy. The other structures are unchecked, as are films of Sb, Bi and compounds.", "properties": {"work of adhesion": {"bar": "missed, with an error in a change of 1.30 J/m² where at most 0.45 was allowed, on 4 independent changes where 8 were needed", "least_change_taken_as_resolved": "1.5 J/m²"}}}, "warnings": ["The film is perfectly ordered, and none of its elements is let gather at a face. Its contact angle is only formal."], "work_of_adhesion_J_per_m2": 3.31, "work_to_part_J_per_m2": 3.31, "work_to_part_before_sides_relax_J_per_m2": 3.96, "work_to_part_by_PET_MAD_J_per_m2": 2.78, "given_back_as_sides_relax_J_per_m2": {"film": 0.47, "ceramic": 0.18}, "contact_angle_degrees": 49, "metal_surface_energy_J_per_m2": 2.0, "ceramic_surface_energy_mean_of_both_faces_J_per_m2": 3.0, "first_layer_above_highest_ceramic_atom_angstrom": 2.07, "first_layer_to_nearest_ceramic_atom": {"Al–Ta": {"least_angstrom": 2.6, "mean_angstrom": 2.74, "film_atoms": 6, "film_atoms_near_the_least": 6, "near_means_within_angstrom": 0.35}, "Al–C": {"least_angstrom": 2.27, "mean_angstrom": 2.96, "film_atoms": 6, "film_atoms_near_the_least": 2, "near_means_within_angstrom": 0.35}, "Ni–Ta": {"least_angstrom": 2.49, "mean_angstrom": 2.68, "film_atoms": 6, "film_atoms_near_the_least": 6, "near_means_within_angstrom": 0.35}, "Ni–C": {"least_angstrom": 2.0, "mean_angstrom": 2.96, "film_atoms": 6, "film_atoms_near_the_least": 1, "near_means_within_angstrom": 0.35}}, "in_the_top_angstrom_of_a_cell_of_the_bare_face": "1 C and 2 Ta", "area_angstrom2": 69.7, "film_principal_strains": [0.0265, -0.0195], "angle_as_laid_between_film_shortest_in_plane_bond_and_face_shortest_repeat_degrees": 21.9, "k_mesh": [5, 2, 1], "crystals": ["Ta₂C is indexed in P-3m1, with a = 3.103 Å, c = 4.933 Å, as DFT relaxed it. It started from the Crystallography Open Database's entry 8101059, which PET-MAD relaxed first.", "NiAl is indexed in Pm-3m, with a = 2.857 Å, as DFT relaxed it. It started from the Crystallography Open Database's entry 9008802, which PET-MAD relaxed first."], "structure_relaxed_by_PET_MAD": {"cell_angstrom": [[1.551, 5.617, 0.0], [-10.86, 5.617, 0.0], [0.0, 0.0, 26.671]], "elements": ["Ta", "Ta", "Ta", "Ta", "C", "C", "C", "C", "Ta", "Ta", "Ta", "Ta", "Ta", "Ta", "Ta", "Ta", "C", "C", "C", "C", "Ta", "Ta", "Ta", "Ta", "Ta", "Ta", "Ta", "Ta", "C", "C", "C", "C", "Ta", "Ta", "Ta", "Ta", "Ta", "Ta", "Ta", "Ta", "C", "C", "C", "C", "Ta", "Ta", "Ta", "Ta", "Al", "Al", "Al", "Al", "Al", "Al", "Ni", "Ni", "Ni", "Ni", "Ni", "Ni", "Al", "Al", "Al", "Al", "Al", "Al", "Ni", "Ni", "Ni", "Ni", "Ni", "Ni", "Al", "Al", "Al", "Al", "Al", "Al", "Ni", "Ni", "Ni", "Ni", "Ni", "Ni", "Al", "Al", "Al", "Al", "Al", "Al", "Ni", "Ni", "Ni", "Ni", "Ni", "Ni"], "positions_angstrom": [[-6.205, 6.671, 5.564], [-3.102, 6.671, 5.564], [-9.308, 6.671, 5.564], [-1.551, 1.054, 5.564], [-7.757, 8.163, 5.5], [-4.654, 8.163, 5.5], [0.0, 2.546, 5.5], [-3.103, 2.546, 5.5], [-7.757, 4.025, 5.847], [-4.654, 4.025, 5.847], [-9.308, 9.642, 5.847], [-1.551, 4.025, 5.847], [-7.757, 7.942, 7.819], [-4.654, 7.942, 7.819], [-0.0, 2.325, 7.819], [-3.103, 2.325, 7.819], [-6.206, 9.474, 7.987], [-4.654, 3.856, 7.987], [-9.308, 9.474, 7.987], [-1.551, 3.856, 7.987], [-9.308, 5.385, 8.174], [-6.206, 5.385, 8.174], [-0.0, 5.385, 8.174], [-3.103, 5.385, 8.174], [-6.204, 9.23, 10.198], [-4.65, 3.627, 10.186], [-9.306, 9.244, 10.166], [-1.559, 3.625, 10.19], [-9.301, 5.157, 10.378], [-6.21, 5.148, 10.395], [0.0, 5.158, 10.365], [-3.104, 5.155, 10.392], [-7.753, 6.683, 10.511], [-4.661, 6.667, 10.535], [0.0, 1.056, 10.495], [-1.559, 6.672, 10.506], [-9.284, 5.006, 12.558], [-6.222, 4.972, 12.577], [0.025, 4.982, 12.511], [-3.07, 5.004, 12.623], [-7.766, 6.517, 12.718], [-4.669, 6.478, 12.742], [-0.004, 0.88, 12.695], [-1.509, 6.496, 12.738], [-6.214, 7.974, 13.004], [-3.06, 7.944, 12.799], [-9.301, 7.994, 12.789], [-1.528, 2.394, 12.873], [-8.06, 9.434, 15.038], [-7.166, 12.325, 15.137], [-11.153, 13.187, 15.41], [-15.089, 14.236, 15.14], [-12.022, 10.374, 15.034], [-14.171, 17.081, 14.938], [-6.472, 7.609, 15.468], [-5.758, 10.416, 15.094], [-9.446, 11.598, 14.69], [-13.42, 12.351, 15.205], [-8.889, 14.206, 15.091], [-12.749, 14.986, 14.959], [-6.093, 9.085, 17.199], [-5.369, 11.776, 17.199], [-9.196, 12.763, 17.122], [-13.113, 13.73, 17.166], [-9.986, 10.006, 17.061], [-12.343, 16.488, 17.088], [-6.89, 13.744, 17.154], [-7.694, 10.884, 17.091], [-11.614, 11.774, 17.192], [-15.433, 12.749, 17.159], [-10.715, 14.689, 17.189], [-14.623, 15.61, 17.115], [-8.057, 9.496, 19.151], [-7.281, 12.304, 19.151], [-11.16, 13.24, 19.151], [-15.038, 14.176, 19.151], [-11.935, 10.432, 19.151], [-14.262, 16.985, 19.151], [-6.505, 7.623, 19.151], [-5.73, 10.432, 19.151], [-9.608, 11.368, 19.151], [-13.487, 12.304, 19.151], [-8.832, 14.176, 19.151], [-12.711, 15.113, 19.151], [-6.117, 9.027, 21.171], [-5.342, 11.836, 21.171], [-9.22, 12.772, 21.171], [-13.099, 13.708, 21.171], [-9.996, 9.964, 21.171], [-12.323, 16.517, 21.171], [-6.893, 13.708, 21.171], [-7.669, 10.9, 21.171], [-11.547, 11.836, 21.171], [-15.426, 12.772, 21.171], [-10.772, 14.645, 21.171], [-14.65, 15.581, 21.171]]}, "structure_relaxed_by_DFT": {"cell_angstrom": [[1.551, 5.617, 0.0], [-10.86, 5.617, 0.0], [0.0, 0.0, 26.671]], "elements": ["Ta", "Ta", "Ta", "Ta", "C", "C", "C", "C", "Ta", "Ta", "Ta", "Ta", "Ta", "Ta", "Ta", "Ta", "C", "C", "C", "C", "Ta", "Ta", "Ta", "Ta", "Ta", "Ta", "Ta", "Ta", "C", "C", "C", "C", "Ta", "Ta", "Ta", "Ta", "Ta", "Ta", "Ta", "Ta", "C", "C", "C", "C", "Ta", "Ta", "Ta", "Ta", "Al", "Al", "Al", "Al", "Al", "Al", "Ni", "Ni", "Ni", "Ni", "Ni", "Ni", "Al", "Al", "Al", "Al", "Al", "Al", "Ni", "Ni", "Ni", "Ni", "Ni", "Ni", "Al", "Al", "Al", "Al", "Al", "Al", "Ni", "Ni", "Ni", "Ni", "Ni", "Ni", "Al", "Al", "Al", "Al", "Al", "Al", "Ni", "Ni", "Ni", "Ni", "Ni", "Ni"], "positions_angstrom": [[-6.205, 6.671, 5.564], [-3.102, 6.671, 5.564], [-9.308, 6.671, 5.564], [-1.551, 1.054, 5.564], [-7.757, 8.163, 5.5], [-4.654, 8.163, 5.5], [0.0, 2.546, 5.5], [-3.103, 2.546, 5.5], [-7.757, 4.025, 5.847], [-4.654, 4.025, 5.847], [-9.308, 9.642, 5.847], [-1.551, 4.025, 5.847], [-7.757, 7.942, 7.819], [-4.654, 7.942, 7.819], [-0.0, 2.325, 7.819], [-3.103, 2.325, 7.819], [-6.206, 9.474, 7.987], [-4.654, 3.856, 7.987], [-9.308, 9.474, 7.987], [-1.551, 3.856, 7.987], [-9.308, 5.385, 8.174], [-6.206, 5.385, 8.174], [0.0, 5.385, 8.174], [-3.103, 5.385, 8.174], [-6.197, 9.238, 10.179], [-4.645, 3.636, 10.17], [-9.3, 9.254, 10.147], [-1.559, 3.627, 10.174], [-9.295, 5.171, 10.349], [-6.196, 5.16, 10.369], [0.007, 5.163, 10.344], [-3.102, 5.16, 10.374], [-7.732, 6.701, 10.493], [-4.652, 6.684, 10.535], [0.008, 1.069, 10.487], [-1.544, 6.68, 10.497], [-9.256, 5.018, 12.515], [-6.212, 4.977, 12.542], [0.025, 4.973, 12.487], [-3.069, 5.009, 12.603], [-7.755, 6.526, 12.697], [-4.667, 6.481, 12.744], [0.006, 0.87, 12.684], [-1.507, 6.484, 12.724], [-6.209, 8.002, 12.999], [-3.042, 7.954, 12.81], [-9.301, 8.011, 12.773], [-1.515, 2.403, 12.854], [-8.106, 9.428, 14.982], [-7.168, 12.334, 15.104], [-11.193, 13.155, 15.378], [-15.134, 14.249, 15.099], [-12.076, 10.364, 14.998], [-14.196, 17.077, 14.906], [-6.492, 7.61, 15.44], [-5.841, 10.381, 15.067], [-9.433, 11.628, 14.619], [-13.463, 12.359, 15.225], [-8.934, 14.222, 15.04], [-12.783, 14.955, 14.919], [-6.125, 9.084, 17.166], [-5.406, 11.766, 17.152], [-9.219, 12.763, 17.066], [-13.143, 13.738, 17.134], [-10.02, 10.023, 16.991], [-12.383, 16.473, 17.05], [-6.927, 13.754, 17.123], [-7.731, 10.882, 17.041], [-11.678, 11.774, 17.18], [-15.464, 12.744, 17.138], [-10.74, 14.682, 17.151], [-14.65, 15.607, 17.077], [-8.083, 9.494, 19.109], [-7.307, 12.302, 19.109], [-11.186, 13.238, 19.109], [-15.064, 14.174, 19.109], [-11.962, 10.43, 19.109], [-14.289, 16.983, 19.109], [-6.532, 7.621, 19.109], [-5.756, 10.43, 19.109], [-9.634, 11.366, 19.109], [-13.513, 12.302, 19.109], [-8.859, 14.174, 19.109], [-12.737, 15.111, 19.109], [-6.144, 9.025, 21.13], [-5.368, 11.834, 21.13], [-9.247, 12.77, 21.13], [-13.125, 13.706, 21.13], [-10.022, 9.962, 21.13], [-12.349, 16.515, 21.13], [-6.92, 13.706, 21.13], [-7.695, 10.898, 21.13], [-11.574, 11.834, 21.13], [-15.452, 12.77, 21.13], [-10.798, 14.643, 21.13], [-14.677, 15.579, 21.13]]}, "run_times": ["search of a film's placings with PET-MAD (96 atoms): 79 s on 16 vCPUs (AMD EPYC).", "r²SCAN+rVV10 relaxation of a slab, 5 runs (48 to 96 atoms): 26 to 340 s each on 16 vCPUs (AMD EPYC, Intel Xeon)."]}